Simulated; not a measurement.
{"formula": "La3Ir2Ga2", "space_group": "Pbcm", "property": "Bader charges", "method": {"name": "r²SCAN, with Bader's analysis of the density", "program": "our DFT code", "known_error": "In our tests on over 100 crystals, our DFT code's and VASP's mean charges of an element differed by 0.01 e in the median, and by about 0.3 e at most, in perchlorates, where our DFT code's match a calculation with all the electrons."}, "notes": ["Sites are numbered by element in the order of the structure's list, and are given only where an element's atoms differ by 0.05 e or more.", "A Bader charge is not an oxidation state: in a salt it's usually smaller, and in an alloy it also counts how the atoms share the space.", "Our own script averages the atoms' charges, and gives any maximum of the density on a bond between two like atoms of a non-metal or metalloid to those atoms.", "Electrons between the atoms, as in an electride, count as an atom's unless the density has a maximum there.", "The values leave out spin–orbit coupling."], "structure": {"cell": {"a": 5.822, "b": 8.202, "c": 13.813}, "sites": [["La", "4d", 0.1266, 0.2418, 0.25], ["La", "8e", 0.3483, 0.6012, 0.0966], ["Ir", "8e", 0.1434, 0.5298, 0.5904], ["Ga", "4c", 0.1202, 0.25, 0], ["Ga", "4d", 0.3609, 0.896, 0.25]], "relaxed_in": "r²SCAN", "starting_structure": "a calculated one from the Alexandria database"}, "values": {"mean_charges_e": {"La": 1.33, "Ir": -1.57, "Ga": -0.43}, "charges_of_unlike_sites_e": {"Ga1": -0.09, "Ga2": -0.77}, "mean_basin_volumes_Å3": {"La": 23.2, "Ir": 26.2, "Ga": 21.4}}, "ground_state": {"method": "r²SCAN", "program": "our DFT code", "energy_above_hull_meV_per_atom": 0, "magnetic_order": "none"}, "run_times": {"this_property": ["Our DFT code, r²SCAN single point with Bader charges (28 atoms, 140 k-points): 53 s on 16 vCPUs (Intel Xeon)."]}}